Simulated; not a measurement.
{"formula": "Cu2ZnGeS4", "space_group": "I-4", "property": "relaxed structure and ground state", "method": {"name": "RPBE", "program": "dft", "in_general": "The crystal is relaxed with density functional theory in a plane-wave PAW code, using RPBE, a GGA functional, with spin. DFT starts from a learned potential's guess (PET-MAD or PET-OMat) where that lies near the starting structure, and from the starting structure too where the guess goes far. A few collinear magnetic orders are tried wherever a moment survives, and the relaxation keeps the starting symmetry unless such an order lowers it. All this is at 0 K, for perfectly ordered crystals, without zero-point energy, spin–orbit coupling, a Hubbard U or long-range dispersion forces."}, "structure": {"cell": {"a": 5.43, "c": 10.767}, "sites": [["Cu", "2a", 0, 0, 0], ["Cu", "2c", 0, 0.5, 0.25], ["Zn", "2b", 0, 0, 0.5], ["Ge", "2d", 0, 0.5, 0.75], ["S", "8g", 0.2419, 0.2499, 0.8728]], "relaxed_in": "RPBE", "starting_structure": "a calculated one from the Materials Cloud three-dimensional crystals database, as copied in the data set Massive Atomic Diversity", "before_relaxation": {"space_group": "I-4", "cell": {"a": 5.267, "c": 10.484}, "sites": [["Cu", "2a", 0, 0, 0], ["Cu", "2c", 0, 0.5, 0.25], ["Zn", "2b", 0, 0, 0.5], ["Ge", "2d", 0, 0.5, 0.75], ["S", "8g", 0.2442, 0.2461, 0.8736]]}}, "values": {"volume_Å3_per_atom": 19.84, "density_g_per_cm3": 4.11, "formation_energy_eV_per_atom": -0.407, "band_gap_eV": 0.43, "least_direct_gap_eV": 0.43, "magnetic_order": "none"}, "notes_on_the_results": {"notes": ["Relaxed Cu₂ZnGeS₄: space group I-4, 8 atoms in the primitive cell, 19.84 Å³ per atom, 4.11 g/cm³", "Neighbours: Cu1 has 4 S at 2.33 Å [CuS₄ tetrahedron]. Cu2 has 4 S at 2.36 Å [CuS₄ tetrahedron]. Zn has 4 S at 2.38 Å [ZnS₄ tetrahedron]. Ge has 4 S at 2.31 Å [GeS₄ tetrahedron]. S has 1 Ge at 2.31 Å, 2 Cu at 2.33 and 2.36 Å and 1 Zn at 2.38 Å. The shortest Cu–Cu distance is 3.82 Å, Cu–Zn 3.82 Å, Cu–Ge 3.82 Å and Zn–Ge 3.82 Å.", "Formation energy: −0.407 eV per atom, from fcc Cu (space group Fm-3m), hcp Zn (space group P6_3/mmc), Ge (space group Fd-3m) and orthorhombic S₈ (space group Fddd).", "Magnetism: no moments survive from a start with parallel spins.", "Band gap (RPBE): 0.43 eV, direct, at Γ."]}, "run_times": {"this_calculation": ["RPBE single point, 3 runs (8 atoms): from 6 s (75 k-points, spin-polarised) to 18 s (256 k-points) on 4 vCPUs (AMD EPYC), summing to 31 s.", "RPBE relaxation (8 atoms, 128 k-points, 6 steps): 16 s on 4 vCPUs (Intel Xeon).", "RPBE single point with band energies, 2 runs (8 atoms, 128 k-points): 10 s (bands at 3 k-points) and 18 s (bands at 126 k-points) on 4 vCPUs (AMD EPYC).", "Together these used 5.0 vCPU-minutes."]}}